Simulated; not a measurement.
{"film": "amorphous InGaZnO₄ (cooled at 3 K/ps)", "defect": "a proton", "series": "Protons in whole cells of amorphous In–Ga–Zn oxides, from film to film", "method": "Plane-wave PAW DFT in our DFT code, at the one k-point (¼, ¼, ¼) and at the film's own fixed lattice. r²SCAN found the structures, with the middle of a smooth cutoff at 330 eV in the searches and then at 540 eV. HSE06, DD-PBE0 and HISS are single points at those structures, at 510 eV. DD-PBE0 has 1/ε∞ = 0.275 of exact exchange, by the film's calculated ε∞, and HISS is a double range-separated hybrid. An even number of electrons was relaxed without spin, and then tested for a lower magnetic state in r²SCAN, but not in the hybrids. \"HSE06, relaxed\" has each structure converged again in HSE06. The search alone was at the k-point (½, ½, ½). A site is named by the metals about its O in the perfect film. The proton was relaxed from three starts on every O, and from more on the lower ones, with no anneal of the film. The hydride was relaxed in holes throughout the cell, and again about the lowest. A minimum or a hop wasn't kept if its atoms that move over 0.5 Å are 20 or more, and form a chain across the cell, and so join their own images. A glass can relax for good when it's disturbed. So at low or limiting minima the defect was undone and the film relaxed, and any gain of over 0.05 eV was added back there, and at each minimum that is nearer to that film than to the first. That test can miss a gain, so a low site may still owe some of its depth to one. It can also find a gain that a form hadn't taken, which puts that form too high. At −1, H was also searched throughout the cell as a hydroxyl beside two electrons that metals trap, mostly by drawing two metals together as the O between them made way. That search was at (¼, ¼, ¼), and passed over any form whose undoing left the glass itself lower. Each such form has its own correction for images. It had no hops, so how fast it arises is unknown. The table's energies are r²SCAN single points at 540 eV on the search's structures. An O's lowest minimum may also be one that the search for hops came upon, and the low sites were searched hardest. The cell's lowest were relaxed again at 540 eV. A linear fit of ours, of the hybrids' energies to interatomic distances, then picked any further minima of charge +1 that a hybrid might put under the lowest, and up to three of those were converged too. One was passed over if it lay in another relaxed film, or if its own or a neighbour's undoing showed a gain in r²SCAN, or by that fit one of over half its depth in a hybrid. No value is the fit's. A formation energy has the Fermi level at the same method's conduction edge, with the atoms at rest, counts O from ½O₂ and H from ½H₂, and has Kumagai and Oba's correction for a charge's images, as the mean over the cell's converged structures at that charge. The level is the Fermi level at which the lowest forms that were found at the two charges tie, wherever they lie in the cell. It's counted from that edge, so one in the gap is negative. Lengths, charges and harmonic wavenumbers are r²SCAN's. In, Ga and Zn count as bonded to O within 2.65, 2.35 and 2.5 Å, and to H within 2.45, 2.2 and 2.25. A bond to O is broken or made if it passes that by 0.15 Å on both sides.", "film's_making": "The film is modelled by 8 cubic, periodic and stoichiometric cells of 168 atoms, with no surface and no hydrogen of their own. A learned potential cooled each from a melt, at 3 K/ps from 1,900 to 700 K, at no pressure. r²SCAN relaxed the cells to zero pressure, though a cube keeps a shear stress of about 1 GPa, and aged them: it put a vacancy (neutral, and +2) or a proton at each O, or a hydride beside each metal atom, relaxed, undid that and relaxed again, and kept any form that was over 0.04 eV lower with no O–O or metal–metal bond. A wider search can still find lower ones. A sputtered or ALD film isn't made so, and its structure may differ.", "known_errors": "In six cells of different compositions, r²SCAN's search for the proton went on with more starts at every O and about 70% more hops, which lowered the lowest site in one, by 0.06 eV. An anneal by a learned potential, of 32 ps at up to 900 K, then led to a deeper site in two, by 0.12 and 0.18 eV (9 and 15% of the long-range barrier), or in all six, by up to 0.5, if changes that span the cell count. None of those cells was of lowered density. Some of a site's depth in a hybrid may be a gain of the film's that r²SCAN lacks. The remaining tests were of defects at single sites in such films. Forms in five compositions were relaxed again in cells eight times as large, in r²SCAN at the lower cutoff and with no new search. Some bare vacancies then gave their electrons to the band, and fell by 0.4 to 1.5 eV (30% of r²SCAN's gap or more), so the small cell can hold forms that a film wouldn't. They were all three neutral ones whose filled level lay within 0.3 eV of the conduction edge, three of 13 from there to 0.7, and seven of nine at +1 within 0.6, but none of 13 deeper forms. With electrons kept at the defect, 39 levels moved by 0.05 eV (root mean square; 4% of that gap), and 81 formation energies by 0.06, but 20 others, in which more than five atoms move over 0.5 Å, by 0.18 (15%). At the same structures, 16 r²SCAN levels differed in VASP by 0.04 eV, and 40 formation energies by 0.07 (root mean squares; 3 and 5% of the gap). From each method's conduction edge, 29 levels lay on average 0.57 eV higher in r²SCAN than in the RPA with G₀W₀'s edge, and 0.40 higher in HSE06 (19 and 14% of G₀W₀'s gap). DD-PBE0's and HISS's differed from the RPA's by 2 and 5% of it (root mean squares), though their gaps are 17% wider. Those tests were made before the hydroxyl was searched at −1. With about twice the starts its energy stayed within 0.05 eV at 17 of 24 sites, fell at six, by up to 0.3 eV (about 25% of r²SCAN's gap), and rose at one, by 0.4. A site then also starts from the whole cell's other minima, which lowered about one in eight, by a median of 0.3 eV and up to 1.2. Others may be missed by as much. In cells eight times as large, 20 forms with two electrons trapped beside one H were relaxed again too. Five of the nine whose filled level lay over r²SCAN's conduction edge or within 0.3 eV of it gave them to the band, but none of 11 deeper ones. With their electrons kept, their levels moved by 0.05 eV (root mean square; 3% of r²SCAN's gap). With the hydroxyl, 13 r²SCAN levels differed in VASP by 0.02 eV (2% of the gap), and 11 lay on average 0.57 eV over the RPA's, HSE06's 0.36 over, DD-PBE0's 0.04 under and HISS's 0.06 over (19, 12, 1 and 2% of G₀W₀'s gap). The correction for images puts its whole charge at the H, which by a model of two point charges lowers its level by about 0.02 eV.", "lab_check": "We found no measured thermodynamic level or formation energy of this defect in an amorphous film, so those and their trends with composition are unchecked. r²SCAN and HSE06 make H a shallow donor in crystalline ZnO, In₂O₃ and β-Ga₂O₃, as H or muonium is observed to be, while DD-PBE0 and HISS put its (+1/−1) level 0.3 eV under β-Ga₂O₃'s conduction edge. In dense amorphous InGaZnO₄ each method makes the lowest H⁺ stabler than the lowest H⁻ up to the conduction edge, in all eight cells, and in HSE06 no neutral atom was stable at any of 58 sites, as measured carriers and muons imply. A hydroxyl beside two trapped electrons, which was searched after that check, is stabler than the cell's lowest H⁺ at the edge in one of them in DD-PBE0 and HISS, and in none in r²SCAN or HSE06. With no bar set, H⁻'s filled level there (at the 50 or so sites where it stood out from the valence band) was on average 27% shallower in HSE06 than a measured state that grows with H but may be OH's, and 3 to 6% deeper in HISS and DD-PBE0. Five of hydrogen's harmonic wavenumbers in crystalline ZnO and In₂O₃ were 5.3% from measured ones in r²SCAN (root mean square, with the stretches' anharmonicity taken out), which just misses our bar of 5%. HSE06's gap of amorphous InGaZnO₄ is 21% under measured ones, and DD-PBE0's and HISS's are 8 to 9% over.", "cell": {"name": "cell 8", "atoms": "In24 Ga24 Zn24 O96", "side_Å": 12.8, "film's_density_g/cm³": 5.88, "defects_per_cm³": "5e+20"}, "table_in_r²SCAN": {"columns": "the O and its metals; and at its lowest minimum, H's distances to that O and to the next in Å, the furthest move of an atom of the film in Å, and the energy. Energies are in eV, over the table's lowest.", "rows": ["72 In2GaZn 1.039 1.52 0.6 1.35", "73 InGa2 1.063 1.42 0.6 1.08", "74 GaZn3 0.970 2.19 1.1 0.68", "75 In3Zn 0.980 2.11 0.9 0.83", "76 InGaZn 0.970 1.91 0.9 0.74", "77 In3Ga 0.979 1.77 0.4 1.10", "78 In2Zn 0.970 2.52 0.8 0.61", "79 In2GaZn 1.012 1.57 1.0 0.98", "80 In2GaZn 1.003 1.67 0.6 1.23", "81 GaZn2 0.976 2.47 0.5 1.03", "82 GaZn3 0.987 1.95 0.5 1.37", "83 In2Ga 0.975 2.13 0.8 0.34", "84 InGa2 1.006 1.66 0.3 1.22", "85 In3Ga 0.988 2.00 0.6 1.70", "86 Ga3Zn 1.008 1.68 0.6 1.26", "87 In2GaZn 0.994 1.86 0.8 0.79", "88 InGa2 0.972 2.18 0.6 0.45", "89 InGaZn 0.995 1.85 0.5 0.91", "90 In3Ga 0.997 1.74 1.2 0.49", "91 GaZn2 0.969 2.44 0.5 0.79", "92 In2GaZn 0.990 1.79 1.4 1.21", "93 In2GaZn 1.007 1.73 0.3 1.77", "94 InGaZn 0.974 2.31 0.4 1.15", "95 InGa3 0.993 1.67 0.6 1.36", "96 In3Ga 1.026 1.58 0.5 1.94", "97 InGaZn 0.968 2.63 0.9 0.48", "98 InGaZn2 0.970 2.39 1.5 0.83", "99 In2GaZn 0.984 2.12 0.7 1.53", "100 In2GaZn 1.004 1.65 1.2 0.74", "101 In2Ga2 0.979 2.03 0.8 0.93", "102 In2Zn2 0.967 2.54 1.0 0.59", "103 GaZn3 0.968 2.10 0.5 0.67", "104 InGaZn2 0.981 2.11 0.7 1.29", "105 InZn3 0.979 1.92 1.4 0.92", "106 In2GaZn 0.991 1.84 1.1 1.46", "107 In2Zn2 0.981 1.80 0.5 1.44", "108 InGaZn2 1.014 1.59 0.7 0.75", "109 InGa2 0.979 2.41 0.7 1.08", "110 Ga2Zn 0.974 2.56 0.2 1.06", "111 In2Ga 0.971 2.65 0.2 1.43", "112 InGaZn 0.970 2.66 1.0 0.87", "113 In2Zn2 0.972 2.34 1.2 1.10", "114 In2Ga 0.994 1.76 0.8 0.85", "115 InGaZn 0.998 1.78 0.4 1.18", "116 InGaZn2 0.998 1.87 0.7 0.84", "117 Ga3 0.989 2.00 0.2 1.24", "118 In3 0.971 2.23 0.9 0.55", "119 In2Zn 0.980 1.86 1.1 0.72", "120 InGaZn2 0.993 1.71 0.7 1.17", "121 In2Zn2 1.006 1.74 0.9 0.79", "122 InGaZn2 0.985 1.87 1.0 0.51", "123 In2Zn 0.986 2.00 0.7 0.62", "124 InGaZn 0.994 1.75 0.3 0.73", "126 Ga2Zn 0.964 2.64 0.2 1.20", "127 Ga3 1.037 1.51 0.5 0.66", "128 Ga2Zn 0.975 2.08 0.8 0.82", "130 In2Ga2 0.975 2.12 0.6 1.47", "131 In2Zn2 0.990 1.75 0.7 0.59", "132 InGaZn 1.013 1.63 0.6 0.74", "133 GaZn3 0.981 1.70 1.1 0.64", "134 In2GaZn 1.007 1.67 0.9 1.14", "135 In2Zn 1.051 1.44 1.7 0.03", "136 In3Zn 1.041 1.44 1.5 0.00", "137 In3Ga 1.000 1.85 0.8 1.44", "138 In2GaZn 1.000 1.66 0.5 1.39", "139 InGaZn 0.984 1.95 0.6 0.52", "140 InGa 0.982 1.81 0.2 0.56", "141 InGaZn2 0.981 2.10 1.0 0.78", "142 InGaZn 0.985 2.05 0.3 1.13", "143 In2GaZn 0.985 1.66 1.0 0.69", "144 InGaZn2 1.003 1.68 1.6 1.00", "146 In2GaZn 0.993 1.79 1.1 1.03", "147 InGa2Zn 0.969 2.56 0.8 0.95", "148 In2Ga2 1.017 1.50 0.5 1.07", "149 InGaZn 1.015 1.61 0.7 0.72", "150 InGaZn 0.986 1.68 1.2 0.66", "151 InGa2Zn 1.005 1.65 0.8 1.21", "152 In2GaZn 0.972 2.13 1.0 0.75", "153 In2GaZn 0.997 1.70 0.7 0.35", "154 Ga2Zn2 1.021 1.51 0.9 1.30", "155 InGa2Zn 1.005 1.61 0.6 0.77", "156 In3Zn 0.969 2.21 0.9 0.46", "157 In2Zn2 0.982 1.84 0.9 0.43", "158 InGa2 0.969 2.62 0.2 0.86", "159 InZn3 0.987 1.81 0.7 0.71", "160 GaZn2 0.995 1.96 0.6 0.86", "161 In2GaZn 0.979 2.14 0.5 1.51", "162 InGa2 1.001 1.71 0.2 0.81", "163 InGa2Zn 0.965 2.50 0.9 1.21", "164 InGaZn2 0.982 1.92 0.9 0.93", "165 InGa2 0.982 2.15 0.7 0.94", "166 In3 1.004 1.66 0.6 0.46", "167 In3Zn 0.983 1.89 1.0 0.88"], "mean_eV": 0.93, "standard_deviation_eV": 0.36, "mean_by_metals_eV": {"In2Zn": "0.50 at 4 sites", "In3Zn": "0.54 at 4 sites", "InGaZn": "0.82 at 12 sites", "In2Zn2": "0.83 at 6 sites", "GaZn3": "0.84 at 4 sites", "In2Ga": "0.87 at 3 sites", "GaZn2": "0.90 at 3 sites", "InGaZn2": "0.90 at 9 sites", "InGa2": "0.92 at 7 sites", "Ga2Zn": "1.03 at 3 sites", "InGa2Zn": "1.04 at 4 sites", "In2GaZn": "1.12 at 16 sites", "In2Ga2": "1.16 at 3 sites", "In3Ga": "1.34 at 5 sites"}}, "O_on_which_no_minimum_was_kept": {"InZn3": 1, "Ga2Zn": 1, "InGa2Zn": 1}, "cell's_gap_eV": {"r²SCAN": 1.43, "HSE06": 2.55, "DD-PBE0": 3.5, "HISS": 3.5, "HSE06, relaxed": 2.6}, "lowest_at_charge_+1": [{"site": "O 136 (In3Zn)", "its_metals_in_the_perfect_film_(and_how_many_O_each_has)": "Zn at 2.06 Å (4 O), In at 2.11 Å (6 O), In at 2.23 Å (6 O), In at 2.29 Å (6 O)", "hydrogen_is": "a hydroxyl", "hydrogen": [{"nearest_O_Å": 1.04, "next_O_Å": 1.44, "between_those_O_Å": 2.48, "nearest_O's_metals": "In at 2.11 Å (6 O), In at 2.27 Å (6 O), In at 2.35 Å (6 O)", "Bader_charge_e": 0.63}], "H's_wavenumbers_cm⁻¹": [2304, 1299, 1194], "film's_change": {"furthest_move": "Zn by 1.51 Å", "move_over_0.5_Å": "1 Zn, 1 In and 1 O", "bonds_broken": "1 In–O and 3 Zn–O", "bonds_made": "1 In–O and 2 Zn–O"}, "atoms_within_3.5_Å_xyz": "H 0.00 0.00 0.00; O -0.77 0.64 -0.26; O 1.11 -0.90 0.19; In -0.02 0.64 -2.49; Zn 2.11 0.02 1.58; O -1.00 -1.15 -2.20; In -2.46 -0.79 -0.74; In -1.12 2.15 1.18; In 0.41 -2.86 0.10; O -1.64 -2.33 0.74; O 1.33 1.76 1.99; In 2.84 -0.94 -1.16; O 2.94 1.20 -0.97", "formation_energy_eV": {"r²SCAN": -1.21, "HSE06": -0.97, "DD-PBE0": -0.56, "HISS": -0.53, "HSE06, relaxed": -0.93}}, {"site": "O 136 (In3Zn)", "its_metals_in_the_perfect_film_(and_how_many_O_each_has)": "Zn at 2.06 Å (4 O), In at 2.11 Å (6 O), In at 2.23 Å (6 O), In at 2.29 Å (6 O)", "hydrogen_is": "a hydroxyl", "hydrogen": [{"nearest_O_Å": 1.045, "next_O_Å": 1.43, "between_those_O_Å": 2.47, "nearest_O's_metals": "In at 2.12 Å (6 O), In at 2.29 Å (6 O), In at 2.30 Å (6 O)", "Bader_charge_e": 0.63}], "H's_wavenumbers_cm⁻¹": [2230, 1312, 1208], "film's_change": {"furthest_move": "Zn by 1.52 Å", "move_over_0.5_Å": "1 Zn, 1 In and 1 O", "bonds_broken": "1 In–O and 2 Zn–O", "bonds_made": "1 In–O and 2 Zn–O"}, "atoms_within_3.5_Å_xyz": "H 0.00 0.00 0.00; O -0.77 0.65 -0.28; O 1.10 -0.89 0.20; In -0.03 0.63 -2.46; Zn 2.09 0.02 1.60; O -0.99 -1.18 -2.16; In -1.12 2.15 1.18; In -2.48 -0.80 -0.74; In 0.39 -2.85 0.09; O -1.67 -2.33 0.74; O 1.30 1.77 2.00; In 2.82 -0.94 -1.16; O 2.92 1.20 -0.99", "formation_energy_eV": {"r²SCAN": -1.19, "HSE06": -0.97, "DD-PBE0": -0.56, "HISS": -0.53, "HSE06, relaxed": -0.93}}, {"site": "O 135 (In2Zn)", "its_metals_in_the_perfect_film_(and_how_many_O_each_has)": "Zn at 1.86 Å (4 O), In at 2.03 Å (5 O), In at 2.10 Å (6 O)", "hydrogen_is": "a hydroxyl", "hydrogen": [{"nearest_O_Å": 1.079, "next_O_Å": 1.37, "between_those_O_Å": 2.45, "nearest_O's_metals": "Zn at 1.99 Å (4 O), In at 2.13 Å (5 O), In at 2.27 Å (6 O)", "Bader_charge_e": 0.63}], "H's_wavenumbers_cm⁻¹": [1690, 1350, 1290], "film's_change": {"furthest_move": "Zn by 1.57 Å", "move_over_0.5_Å": "1 Zn, 1 In and 1 O", "bonds_broken": "1 In–O and 2 Zn–O", "bonds_made": "1 In–O and 2 Zn–O"}, "atoms_within_3.5_Å_xyz": "H 0.00 0.00 0.00; O 0.82 -0.67 0.21; O -1.02 0.84 -0.36; Zn 1.92 0.27 1.58; In -0.32 0.86 -2.46; In 0.12 -2.67 0.04; O -1.22 -1.00 -2.23; In -2.69 -0.57 -0.78; In -1.37 2.32 1.08; O -1.90 -2.12 0.70; In 2.59 -0.72 -1.21; O 1.07 1.98 1.95; O 2.67 1.41 -1.01", "formation_energy_eV": {"r²SCAN": -1.15, "HSE06": -0.92, "DD-PBE0": -0.51, "HISS": -0.47, "HSE06, relaxed": -0.88}}, {"site": "O 136 (In3Zn)", "its_metals_in_the_perfect_film_(and_how_many_O_each_has)": "Zn at 2.06 Å (4 O), In at 2.11 Å (6 O), In at 2.23 Å (6 O), In at 2.29 Å (6 O)", "hydrogen_is": "a hydroxyl", "hydrogen": [{"nearest_O_Å": 1.037, "next_O_Å": 1.45, "between_those_O_Å": 2.48, "nearest_O's_metals": "In at 2.11 Å (6 O), In at 2.27 Å (6 O), In at 2.35 Å (6 O)", "Bader_charge_e": 0.63}], "H's_wavenumbers_cm⁻¹": [2352, 1300, 1191], "film's_change": {"furthest_move": "Zn by 1.51 Å", "move_over_0.5_Å": "2 Zn", "bonds_broken": "3 Zn–O", "bonds_made": "2 Zn–O"}, "atoms_within_3.5_Å_xyz": "H 0.00 0.00 0.00; O -0.76 0.65 -0.28; O 1.10 -0.91 0.23; In -0.02 0.65 -2.51; Zn 2.10 0.01 1.61; O -0.97 -1.16 -2.19; In -1.10 2.14 1.17; In -2.44 -0.81 -0.75; In 0.40 -2.87 0.11; O -1.64 -2.35 0.73; O 1.34 1.76 2.00; In 2.77 -0.88 -1.15; O 2.91 1.24 -0.92", "formation_energy_eV": {"r²SCAN": -1.11, "HSE06": -0.93, "DD-PBE0": -0.54, "HISS": -0.55, "HSE06, relaxed": -0.89}}], "lowest_H⁻_at_charge_−1,_from_155_starts": [{"hydrogen_is": "H on metal", "hydrogen": [{"nearest_O_Å": 2.458, "its_metals": "Ga at 1.59 Å (3 O), Zn at 1.76 Å (5 O)", "Bader_charge_e": -0.43}], "H's_wavenumbers_cm⁻¹": [1858, 975, 652], "film's_change": {"furthest_move": "Ga by 1.16 Å", "move_over_0.5_Å": "1 Ga and 1 In", "bonds_broken": "1 In–O and 1 Ga–O", "bonds_made": "3 In–O"}, "atoms_within_3.5_Å_xyz": "H 0.00 0.00 0.00; Ga -1.27 -0.23 -0.93; Zn 0.67 -0.89 1.37; O 1.68 -0.33 -1.76; O -1.92 -1.82 -0.18; O -1.82 1.55 -1.15; O -1.19 -0.46 2.40; O 1.28 0.76 2.28; O 1.66 2.25 -0.51; O 2.73 -0.91 0.46; Ga 2.77 0.70 -0.56; O 0.81 -2.78 0.32; Ga 1.97 -2.01 -0.95; O -1.20 -0.56 -2.77; Ga -2.63 -1.39 1.55; In -0.14 3.23 -1.09", "formation_energy_eV": {"r²SCAN": 0.67, "HSE06": 0.63, "DD-PBE0": 0.24, "HISS": 0.3, "HSE06, relaxed": 0.6}}, {"hydrogen_is": "H on metal", "hydrogen": [{"nearest_O_Å": 2.456, "its_metals": "Ga at 1.59 Å (3 O), Zn at 1.77 Å (5 O)", "Bader_charge_e": -0.43}], "H's_wavenumbers_cm⁻¹": [1858, 973, 653], "film's_change": {"furthest_move": "Ga by 1.15 Å", "move_over_0.5_Å": "1 Ga and 1 In", "bonds_broken": "1 In–O, 1 Ga–O and 1 Zn–O", "bonds_made": "3 In–O"}, "atoms_within_3.5_Å_xyz": "H 0.00 0.00 0.00; Ga -1.27 -0.25 -0.92; Zn 0.67 -0.89 1.37; O 1.68 -0.35 -1.75; O -1.83 1.54 -1.14; O -1.92 -1.82 -0.16; O 1.28 0.78 2.25; O -1.18 -0.46 2.41; O 1.66 2.23 -0.55; Ga 2.78 0.68 -0.56; O 0.81 -2.79 0.33; O 2.73 -0.92 0.47; Ga 1.98 -2.03 -0.93; O -1.19 -0.57 -2.77; Ga -2.63 -1.39 1.56; In -0.18 3.20 -1.06", "formation_energy_eV": {"r²SCAN": 0.69, "HSE06": 0.66, "DD-PBE0": 0.27, "HISS": 0.34, "HSE06, relaxed": 0.62}}], "level_(+1/−1)_with_H⁻_alone_at_−1,_from_the_conduction_edge_eV": {"r²SCAN": 0.94, "HSE06": 0.8, "DD-PBE0": 0.4, "HISS": 0.43, "HSE06, relaxed": 0.77}, "methods_agree_on_its_sign": true, "lowest_hydroxyls_beside_two_trapped_electrons_at_charge_−1,_from_401_starts": [{"hydrogen_is": "a hydroxyl", "hydrogen": [{"nearest_O_Å": 0.968, "next_O_Å": 2.22, "between_those_O_Å": 2.98, "nearest_O's_metals": "Zn at 2.08 Å (3 O), In at 2.15 Å (6 O), In at 2.43 Å (6 O)", "Bader_charge_e": 0.57}], "trapped_electrons": {"of_the_highest_filled_level": "Ga with 3 O has 23% (and gains 0.75 e), Zn with 3 O has 21% (and gains 0.43 e)", "closest_of_those_metals": "Ga–Zn at 2.42 Å, against 3.04 in the perfect film"}, "H's_wavenumbers_cm⁻¹": [3684, 862, 688], "film's_change": {"furthest_move": "O by 2.97 Å", "move_over_0.5_Å": "5 O and 1 In", "bonds_broken": "3 In–O, 1 Ga–O and 2 Zn–O", "bonds_made": "7 In–O and 3 Ga–O"}, "atoms_within_3.5_Å_xyz": "H 0.00 0.00 0.00; O 0.50 -0.22 0.80; O -0.23 1.83 -1.24; O -2.25 -0.09 0.27; Zn 1.50 1.57 1.14; In 1.42 -2.14 0.50; In -1.75 2.06 0.17; In -1.39 -0.90 2.15; In 0.77 0.46 -2.57; O 1.77 -1.32 -1.68; Ga -2.36 -0.71 -1.48; O -0.73 -2.73 0.91; O -1.04 -0.56 -2.74; O -0.19 2.50 1.67", "formation_energy_eV": {"r²SCAN": 0.61, "HSE06": 0.56, "DD-PBE0": 0.2, "HISS": 0.42, "HSE06, relaxed": 0.54}, "notes": ["The film doesn't go back once this form is undone, but in r²SCAN stays 0.73 eV over where it began, which could hide a gain of its own."]}, {"hydrogen_is": "a hydroxyl", "hydrogen": [{"nearest_O_Å": 1.002, "next_O_Å": 1.51, "between_those_O_Å": 2.48, "nearest_O's_metals": "In at 2.13 Å (6 O), Zn at 2.30 Å (5 O), In at 2.35 Å (6 O)", "Bader_charge_e": 0.63}], "trapped_electrons": {"of_the_highest_filled_level": "In with 5 O has 17% (and gains 0.61 e), Ga with 3 O has 15% (and gains 0.60 e)", "closest_of_those_metals": "In–Ga at 2.64 Å, against 3.33 in the perfect film"}, "H's_wavenumbers_cm⁻¹": [2919, 1169, 1044], "film's_change": {"furthest_move": "O by 3.26 Å", "move_over_0.5_Å": "6 O, 1 Ga and 3 Zn", "bonds_broken": "2 In–O, 1 Ga–O and 4 Zn–O", "bonds_made": "3 In–O and 3 Zn–O"}, "atoms_within_3.5_Å_xyz": "H 0.00 0.00 0.00; O 0.79 -0.60 0.16; O -1.22 0.86 0.25; Ga -2.12 -0.62 0.93; Zn 2.18 1.07 0.91; Ga -0.48 2.28 1.23; In 1.93 -0.90 -1.61; O -1.73 -2.04 -0.20; O 0.98 2.64 -0.04; In 0.17 -2.86 0.25; Zn -2.31 1.54 -1.29; O -1.51 -1.11 2.61; O 0.20 -1.78 -2.68; O 3.03 0.89 -0.80", "formation_energy_eV": {"r²SCAN": 0.98, "HSE06": 0.84, "DD-PBE0": 0.45, "HISS": 0.56, "HSE06, relaxed": 0.81}, "notes": ["The film doesn't go back once this form is undone, but in r²SCAN stays 1.58 eV over where it began, which could hide a gain of its own."]}, {"hydrogen_is": "a hydroxyl", "hydrogen": [{"nearest_O_Å": 0.978, "next_O_Å": 2.06, "between_those_O_Å": 2.98, "nearest_O's_metals": "Ga at 1.87 Å (4 O), In at 2.46 Å (5 O)", "Bader_charge_e": 0.59}], "trapped_electrons": {"of_the_highest_filled_level": "In with 5 O has 20% (and gains 0.56 e), In with 4 O has 17% (and gains 0.48 e)", "closest_of_those_metals": "In–In at 2.89 Å, against 3.48 in the perfect film"}, "H's_wavenumbers_cm⁻¹": [3506, 971, 666], "film's_change": {"furthest_move": "O by 1.26 Å", "move_over_0.5_Å": "2 O", "bonds_broken": "1 In–O", "bonds_made": "1 Ga–O"}, "atoms_within_3.5_Å_xyz": "H 0.00 0.00 0.00; O -0.93 0.06 0.30; O 1.53 -0.61 -1.25; Ga -1.17 0.57 2.08; O -0.40 1.67 -1.86; O 0.22 -0.38 2.79; In 0.13 -0.15 -2.84; Zn 1.95 0.47 2.06; O 1.81 2.13 0.86; Ga 1.60 -2.38 -0.71; In -2.39 1.75 -0.74; Zn -1.89 -2.30 -0.87; In 0.77 3.04 -0.76; O 0.00 -3.14 -0.82; Zn -0.63 -2.19 2.57; O -1.55 -1.51 -2.72", "formation_energy_eV": {"r²SCAN": 0.98, "HSE06": 0.81, "DD-PBE0": 0.45, "HISS": 0.67, "HSE06, relaxed": 0.78}, "notes": ["Here, in r²SCAN, the highest filled level lies over the conduction edge or within 0.3 eV of it, so in a larger cell the band may take its electrons."]}], "that_level_with_the_lower_of_H⁻_and_a_hydroxyl_beside_two_trapped_electrons_eV": {"r²SCAN": 0.91, "HSE06": 0.77, "DD-PBE0": 0.38, "HISS": 0.43, "HSE06, relaxed": 0.74}, "methods_agree_on_that_one's_sign": true, "notes": ["In the search, the defect was undone at 39 minima of charge +1, and the film gained under 0.05 eV at each.", "Of the minima that the fit picked, 1 was passed over for a likely gain of the film's, which wasn't added back."], "run_times": ["rough r²SCAN relaxations of a search, in our DFT code, 180 runs (168 to 169 atoms): 105 to 2,993 s each on 4 vCPUs (AMD EPYC, Intel Xeon).", "r²SCAN single points at the search's sites, with the search for lower states, in our DFT code, 4 runs (169 atoms): 84 to 99 s each on one H200.", "r²SCAN single points at the search's sites, with the search for lower states, in our DFT code (169 atoms): 19 s on one H100.", "r²SCAN relaxation and single point, in our DFT code, 7 runs (169 atoms): 12 to 19 s each on one H200.", "single points in HSE06, DD-PBE0, HISS, with the search for lower states, in our DFT code, 20 runs (168 to 169 atoms): 36 to 69 s each on one H200.", "HSE06 relaxation and single point, in our DFT code, 8 runs (168 to 169 atoms): 20 to 31 s each on one H200.", "r²SCAN relaxation and single point, in our DFT code, 6 runs (168 to 169 atoms): 196 to 811 s each on 8 vCPUs (AMD EPYC, Intel Xeon).", "rough r²SCAN relaxations of a search, in our DFT code (168 atoms): 69 s on 8 vCPUs (AMD EPYC).", "single points in r²SCAN, HSE06, DD-PBE0, HISS, with the search for lower states, in our DFT code (168 atoms): 112 s on one H200.", "single points in HSE06, with the search for lower states, in our DFT code (168 atoms): 37 s on one H200.", "the whole cell's rough r²SCAN force constants, by finite differences, in our DFT code, 17 runs (169 atoms): 123 to 179 s each on one H200.", "r²SCAN saddle search and single point, in our DFT code, 12 runs (169 atoms): 13 to 25 s each on one H200.", "HSE06 saddle search and single point, in our DFT code, 12 runs (169 atoms): 25 to 46 s each on one H200.", "the molecule H₂ in each method, in our DFT code (2 atoms): 149 s on 8 vCPUs (AMD EPYC).", "r²SCAN force constants by finite differences, in our DFT code, 7 runs (169 atoms): 10 to 19 s each on one H200.", "single points in HSE06, DD-PBE0, HISS, with the search for lower states, in our DFT code, 3 runs (169 atoms): 43 to 69 s each on one H100.", "HSE06 relaxation and single point, in our DFT code, 3 runs (169 atoms): 24 to 30 s each on one H100.", "r²SCAN force constants by finite differences, in our DFT code, 3 runs (169 atoms): 374 to 598 s each on 8 vCPUs (AMD EPYC, Intel Xeon)."]}